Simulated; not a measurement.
{"formula": "FeP2", "space_group": "Pnnm", "property": "point defect", "of": {"defect": "interstitial H"}, "method": {"name": "HSE06 supercell at one k-point, with the atoms held where r²SCAN left them after a search in PBEsol, and corrected for its size", "program": "VASP 6.6.1, with our DFT code for the band gap and the permittivities, and pydefect 0.10.1 for the correction", "known_error": "Hydrogen's levels were 0.09 eV from measured ones on average in eight semiconductors."}, "notes": ["Charges from +1 to −1 were calculated, in a supercell of 72 atoms whose images lie 9.9 Å apart. There, at one mean-value k-point, away from Γ, VASP relaxed twelve defect structures with PBEsol, and then, with r²SCAN, the best at each charge that the defect held. A relaxation stops, often at its first step in the second functional, once it is predicted to gain under 4 meV more in the first or 8 meV in the second, and that gain is counted. One that runs out of steps may have up to 50 meV left. The size correction (after Kumagai and Oba) uses a static permittivity of 27 to 37 by axis.", "Only the nearest neighbours are listed, so longer bonds may be left out.", "HSE06 may make the gap of a non-magnetic compound of Fe far too wide, as it does pyrite's by over 1 eV, so levels may lie nearer one edge or both than is given."], "caution": "Some of these results are doubtful; see the notes after them.", "structure": {"cell": {"a": 4.928, "b": 5.633, "c": 2.718}, "sites": [["Fe", "2a", 0, 0, 0], ["P", "4g", 0.1713, 0.3692, 0]], "relaxed_in": "r²SCAN", "starting_structure": "a calculated one from the Materials Project"}, "values": {"host_band_gap_eV": 1.57}, "ground_state": {"method": "r²SCAN", "program": "our DFT code", "energy_above_hull_meV_per_atom": 0, "magnetic_order": "none"}, "notes_on_the_results": {"notes": ["VASP then ran HSE06 on two of the defect's structures and on the perfect cell, with the atoms held. Those are the states that were stable in r²SCAN or might become so, and the hybrid hasn't tested any other charge. The valence-band top is the perfect cell's highest level, moved by r²SCAN's step from its k-point to the true top, and the gap of 1.6 eV is HSE06's by our DFT code.", "A carrier that is widely spread in r²SCAN isn't shown to be localised in the hybrid. In so small a cell its exchange with itself and the size correction then make its level too deep, so that isn't settled.", "As the Fermi level rises through the gap, the defect's charge seems to go from +1 to 0. (+1/0) isn't settled, and came out 0.81 eV above the valence-band top and 0.76 eV below the conduction-band bottom. No negative state was found to be stable in the gap.", "Counting from the valence-band top, the study from r²SCAN's energies, in the same gap, has (+1/0) not settled.", "At a charge of +1, it has 2 Fe at 1.65 Å and 2 P at 1.95 Å. At a charge of 0, with one unpaired electron, it has 2 Fe at 1.65 Å and 2 P at 1.95 Å.", "At a charge of 0 the host's own atoms have taken moments in the hybrid, which the runs without spin lack. That can make it far too stable, so these levels and energies can't be trusted. Not every starting structure settled in the search for a distortion that traps an electron at a charge of +1, so a lower state at a charge of 0 may have been missed.", "The remaining notes are on the crystal's structure and ground state.", "At its size, the gap in r²SCAN is typically 20 to 40% too narrow, by our tests, and can be under half the real one."]}, "run_times": {"this_property": ["Our DFT code, r²SCAN single point (6 atoms, 108 k-points): 5 s on 4 vCPUs (AMD EPYC).", "Our DFT code, HSE06 single point with band energies (6 atoms, 250 k-points, bands at 5 k-points): 66 s on 16 vCPUs (AMD EPYC).", "Our DFT code, r²SCAN single point with band energies (6 atoms, 270 k-points, bands at 4 k-points): 5 s on 4 vCPUs (AMD EPYC).", "Our DFT code, r²SCAN DFPT Γ-point phonons, permittivity and Born charges with their ground state (6 atoms, 320 k-points, further k-points of its own for the field's response): 24 s on 16 vCPUs (AMD EPYC).", "pydefect, finite-size charge corrections, 13 runs: 2 to 3 s each on 4 vCPUs, summing to 27 s.", "Its runs, timed or not, include those on the perfect crystal, and the semilocal search for the defect's structures."]}}